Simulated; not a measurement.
{"formula": "YbAgF4", "space_group": "I4/mcm", "property": "Bader charges", "method": {"name": "r²SCAN, with Bader's analysis of the density", "program": "our DFT code", "known_error": "In our tests on over 100 crystals, our DFT code's and VASP's mean charges of an element differed by 0.01 e in the median, and by about 0.3 e at most, in perchlorates, where our DFT code's match a calculation with all the electrons."}, "notes": ["A Bader charge is not an oxidation state: in a salt it's usually smaller, and in an alloy it also counts how the atoms share the space.", "Our own script averages the atoms' charges, and gives any maximum of the density on a bond between two like atoms of a non-metal or metalloid to those atoms.", "The values leave out spin–orbit coupling.", "The remaining notes are on the crystal's structure and ground state.", "r²SCAN binds trivalent Yb too weakly, by about 0.6 eV for each Yb atom beyond its usual error, and divalent YbCl₂ by 0.4, in our tests against measurement. It also puts Yb's filled 4f levels too high, which narrows the gap of a compound of divalent Yb or closes it.", "Beside the open 4f shell of trivalent Ce, Eu or Yb, the gap in r²SCAN usually opens at the 4f levels, and was 4 to 8 times too narrow in our tests on five oxides.", "r²SCAN can choose the wrong magnetic order, or give one to a crystal that really has none."], "caution": "The crystal's structure or ground state is in some doubt; see the notes after the results.", "values": {"mean_charges_e": {"Ag": 0.83, "Yb": 2.32, "F": -0.79}, "mean_basin_volumes_Å3": {"Ag": 20.0, "Yb": 11.8, "F": 12.9}}, "structure": {"cell": {"a": 5.292, "c": 11.94}, "sites": [["Ag", "4d", 0, 0.5, 0], ["Yb", "4a", 0, 0, 0.25], ["F", "16l", 0.2094, 0.7094, 0.1479]], "relaxed_in": "r²SCAN", "starting_structure": "a guess, made by putting other elements into another crystal's structure, and relaxing or resizing it with learned potentials"}, "ground_state": {"method": "r²SCAN", "program": "our DFT code", "energy_above_hull_meV_per_atom": 0, "magnetic_order": "antiferromagnetic", "kind_of_order_is_decided_in_this_method": false}, "notes_on_the_results": {"notes": ["The remaining notes are on the crystal's structure and ground state.", "The magnetic order is undecided, since the lowest states are too close to rank with confidence.", "The gap depends on the order: in r²SCAN and on the same k-points, another state, with a net moment of 1.0 μB per formula unit, has a gap that is 0.07 eV narrower."]}, "run_times": {"this_property": ["Our DFT code, r²SCAN single point with Bader charges (12 atoms, 245 k-points, spin-polarised): 2.3 min on 4 vCPUs (Intel Xeon)."]}}